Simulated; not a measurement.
{"title": "PH₃(g) → PH₂* + H*, at the two atoms of one dimer (bare Ga and bare P) on GaP(001)-2×4 with mixed dimers", "sort": "dissociative adsorption", "process": "epitaxy on GaP from the vapour, or its doping, pretreatment or contamination", "equation": "PH₃(g) → PH₂* + H*", "surface": "GaP(001)-2×4 with mixed dimers: one Ga–P dimer on a whole layer of paired Ga atoms. It is clean. The site is the two atoms of one dimer (Ga and P), which are bare. In the equation, * marks a group on the surface.", "molecules": ["phosphine"], "series": [{"series": "dissociative adsorption, as the crystal changes (reaction: PH₃(g) → PH₂* + H*; face: (001)-2×4 with mixed dimers; cover of the other sites: none; site: the two atoms of one dimer)", "what_changes": "the crystal", "here": "GaP, at the two atoms of one dimer (bare Ga and bare P)"}, {"series": "dissociative adsorption, as the reaction changes (crystal: GaP; face: (001)-2×4 with mixed dimers; cover of the other sites: none; at the two atoms of one dimer (bare Ga and bare P))", "what_changes": "the reaction", "here": "PH₃(g) → PH₂* + H*"}, {"series": "dissociative adsorption, as the face changes (reaction: PH₃(g) → PH₂* + H*; crystal: GaP; cover of the other sites: none)", "what_changes": "the face", "here": "(001)-2×4 with mixed dimers, at the two atoms of one dimer (bare Ga and bare P)"}], "method": {"slab": "The slab has 7 atomic layers, and was built at the bulk's r²SCAN+rVV10 lattice constants. Its lowest two layers are held, as is the underside's ending of H on three dangling bonds in four. The top's reconstruction and cover were chosen, and weren't tested against others. For this record DFT relaxed all but the 56 held atoms of the slab's 124 (Ga₅₀P₅₀H₂₄), in a periodic cell of 15.38 by 15.38 Å at 90° (2.36 nm²) that is 25 Å high.", "dft": "Plane-wave PAW DFT in our DFT code, with a cutoff of 510 eV (around which the plane waves fade out), the single k-point (0.25, 0.25), Gaussian smearing of 0.02 eV and a dipole correction. Each gas is one molecule in a box, at the same cutoff. Structures were converged on r²SCAN+rVV10's own forces, to 0.03 eV/Å unless a doubt says otherwise, by our optimiser, in which a learned potential only chooses the next point. Each energy is then a single point with a search for lower electronic states, magnetic ones included. The values in HSE06-D3(BJ), rev-vdW-DF2, RPBE and ωB97M-V are such single points on r²SCAN+rVV10's structures, and not those methods' own minima or saddles. RPBE has no dispersion term, so can put a state that dispersion binds, as it does a large adsorbed molecule, far too high.", "search": "Paths were searched with the potential PET-MAD (PET-MAD-S 1.6, learned from r²SCAN without spin), with D3(BJ) added. From 2 choices of reacting atoms it relaxed 109 poses with the bonds half made, tried to climb from 16 of them to saddles, and drove the bonds from 10 other starts, and found 19 paths, repeats included. The choices were of these sorts: PH₂ goes to the Ga atom and H to the P atom; PH₂ goes to the P atom and H to the Ga atom. 3 of the lowest paths were then tried in DFT. The record gives one that runs downhill from the gas if there is one, and otherwise the lowest, preferring those without side reactions. Each saddle has a negative curvature in DFT, and was followed down on both sides. A lower path, or another reaction altogether, may exist. Any barrier between the gas and the path's start wasn't searched for in DFT.", "zero_point_terms": "They are harmonic, from the vibrations of 10 atoms at and around the reacting bonds, with all the others held. Each is for r²SCAN+rVV10's own states, and needn't suit a method whose value is between others.", "warnings": "The optimiser's points go through the program's interface for dynamics, which can warn of a trajectory's energy whenever the search jumps to an unrelated structure. A real change of electronic state at a given structure shows against its single point, and is then listed as a doubt."}, "known_errors": ["This sort of step missed our check against measurements. Against 3 measured activation energies of hydrides' and HCl's sticking on Si(001) and Ge(001), with zero-point terms added and the lowest of our mechanisms for each, r²SCAN+rVV10 was off by 0.33 eV on average (98% of their mean size), and too low in each. On the same structures the error was 0.26 eV (77%) in HSE06-D3(BJ), 0.21 eV (62%) in rev-vdW-DF2, 0.19 eV (57%) in RPBE. An apparent activation energy of sticking is only a rough measure of the saddle's energy from the gas.", "In 94 random steps of this kind, a second search with two to four times the tries found a path more than 0.1 eV lower, or one with no barrier, in 6, where barriers averaged 1.0 eV. Six slower ones hadn't ended, and neither search can find a mechanism that wasn't among its routes.", "On our structures, mostly of non-metals, VASP's single points repeated 133 of r²SCAN+rVV10's barriers to 0.008 eV on average (1% of their mean size), and 159 reaction energies to 0.012 eV (1%). A finer k-mesh moved such values by under 0.01 eV on average (under 1%), and by 0.17 eV at most.", "Energies are electronic ones, extrapolated to no smearing, with no zero-point, thermal or entropy terms and no spin–orbit coupling. They hold for this slab and coverage, and the slab's size wasn't varied for this case."], "reacting_bonds": {"site_and_mechanism": "PH₂ goes to the Ga atom and H to the P atom", "bonds_to_form": ["P125–Ga2", "H126–P3"], "bonds_to_break": ["P125–H126"]}, "outcome": "One saddle was found on the path.", "values": [{"quantity": "barrier", "definition": "The energy of the saddle less that of the path's start.", "eV": {"r²SCAN+rVV10": 0.95, "HSE06-D3(BJ)": 0.99, "rev-vdW-DF2": 0.93, "RPBE": 0.95, "ωB97M-V": 1.25}, "agreement": "The slab's 4 methods with dispersion span 0.32 eV, or 34% of r²SCAN+rVV10's value.", "zero_point_term_to_add_eV": {"r²SCAN+rVV10": -0.11}}, {"quantity": "saddle's energy from the gas", "definition": "The energy of the saddle less that of the reactants apart. It's negative where the saddle lies below the gas's level.", "eV": {"r²SCAN+rVV10": 0.23, "HSE06-D3(BJ)": 0.22, "rev-vdW-DF2": 0.36, "RPBE": 0.66, "ωB97M-V": 0.62}, "agreement": "The slab's 4 methods with dispersion agree on the sign, and span 0.40 eV, or 174% of r²SCAN+rVV10's value. RPBE, without dispersion, has the same sign as r²SCAN+rVV10.", "zero_point_term_to_add_eV": {"r²SCAN+rVV10": -0.04}}, {"quantity": "reverse barrier", "definition": "The energy of the saddle less that of the path's end.", "eV": {"r²SCAN+rVV10": 1.2, "HSE06-D3(BJ)": 1.26, "rev-vdW-DF2": 1.16, "RPBE": 1.21, "ωB97M-V": 1.54}, "agreement": "The slab's 4 methods with dispersion span 0.38 eV, or 32% of r²SCAN+rVV10's value.", "zero_point_term_to_add_eV": {"r²SCAN+rVV10": -0.08}}, {"quantity": "adsorption energy", "definition": "The energy of the path's start less that of the reactants apart. It's negative where the gas binds, before it reacts. Only places near the reacting sites were searched.", "eV": {"r²SCAN+rVV10": -0.72, "HSE06-D3(BJ)": -0.77, "rev-vdW-DF2": -0.58, "RPBE": -0.29, "ωB97M-V": -0.64}, "agreement": "The slab's 4 methods with dispersion agree on the sign, and span 0.19 eV, or 26% of r²SCAN+rVV10's value. RPBE, without dispersion, has the same sign as r²SCAN+rVV10.", "zero_point_term_to_add_eV": {"r²SCAN+rVV10": 0.08}}, {"quantity": "reaction energy", "definition": "The energy of the path's end less that of the reactants apart. It's negative where the step releases energy. The product is the minimum in which this path ends, and may not be the lowest.", "eV": {"r²SCAN+rVV10": -0.96, "HSE06-D3(BJ)": -1.04, "rev-vdW-DF2": -0.81, "RPBE": -0.55, "ωB97M-V": -0.93}, "agreement": "The slab's 4 methods with dispersion agree on the sign, and span 0.23 eV, or 24% of r²SCAN+rVV10's value. RPBE, without dispersion, has the same sign as r²SCAN+rVV10.", "zero_point_term_to_add_eV": {"r²SCAN+rVV10": 0.04}}], "rate_constants": {"about": "log₁₀ of rates in s⁻¹ over one saddle at one site, by harmonic transition-state theory. Each takes its method's energies, and r²SCAN+rVV10's quantum vibrations of the atoms that the zero-point terms cover, with those under 50 cm⁻¹ raised to that. The spread is that of the methods with dispersion. It isn't the whole error, since tunnelling, other paths, anharmonic motion and the other atoms' entropy are left out. None is given where a barrier is too low for the theory, or from a molecule that the method binds by under 3kT. They haven't been checked against measurements, and aren't rates of growth or etching.", "tables": [{"of": "From the gas over the saddle. It's for a free site and an ideal gas at 1 Torr, and holds while adsorbed molecules mostly desorb again. None is given where they would mostly fill the site.", "rates": [{"celsius": 400, "log10_per_second": {"r²SCAN+rVV10": 0.8, "HSE06-D3(BJ)": 0.9, "rev-vdW-DF2": -0.1, "RPBE": -2.4, "ωB97M-V": -2.1}, "spread_in_decades": 3.0}, {"celsius": 550, "log10_per_second": {"r²SCAN+rVV10": 1.2, "HSE06-D3(BJ)": 1.3, "rev-vdW-DF2": 0.4, "RPBE": -1.4, "ωB97M-V": -1.1}, "spread_in_decades": 2.4}, {"celsius": 700, "log10_per_second": {"r²SCAN+rVV10": 1.5, "HSE06-D3(BJ)": 1.6, "rev-vdW-DF2": 0.9, "RPBE": -0.7, "ωB97M-V": -0.5}, "spread_in_decades": 2.1}]}, {"of": "From the path's start over the saddle. The molecule can desorb instead, so this doesn't rank gases by how readily they react.", "rates": [{"celsius": 400, "log10_per_second": {"r²SCAN+rVV10": 6.0, "HSE06-D3(BJ)": 5.7, "rev-vdW-DF2": 6.1, "RPBE": 6.0, "ωB97M-V": 3.7}, "spread_in_decades": 2.4}, {"celsius": 550, "log10_per_second": {"r²SCAN+rVV10": 7.2, "HSE06-D3(BJ)": 6.9, "rev-vdW-DF2": 7.3, "RPBE": 7.2, "ωB97M-V": 5.3}, "spread_in_decades": 2.0}, {"celsius": 700, "log10_per_second": {"r²SCAN+rVV10": 8.0, "HSE06-D3(BJ)": 7.8, "rev-vdW-DF2": 8.1, "RPBE": null, "ωB97M-V": 6.4}, "spread_in_decades": 1.7}]}, {"of": "Backwards from the path's end over the saddle.", "rates": [{"celsius": 400, "log10_per_second": {"r²SCAN+rVV10": 4.1, "HSE06-D3(BJ)": 3.6, "rev-vdW-DF2": 4.3, "RPBE": 4.0, "ωB97M-V": 1.5}, "spread_in_decades": 2.8}, {"celsius": 550, "log10_per_second": {"r²SCAN+rVV10": 5.6, "HSE06-D3(BJ)": 5.2, "rev-vdW-DF2": 5.8, "RPBE": 5.6, "ωB97M-V": 3.5}, "spread_in_decades": 2.3}, {"celsius": 700, "log10_per_second": {"r²SCAN+rVV10": 6.7, "HSE06-D3(BJ)": 6.4, "rev-vdW-DF2": 6.9, "RPBE": 6.6, "ωB97M-V": 4.9}, "spread_in_decades": 2.0}]}]}, "states": {"about": "All of these are r²SCAN+rVV10's, unless a key names another method. An atom's number is its place in the cell, and a bonded neighbour is any atom within about 1.3 times the sum of the covalent radii, which at a saddle can be a mere contact. Energies count from the surface before the step, with any arriving gas far away. An imaginary wavenumber is from DFT's curvature along a direction that the optimiser's model gave, so its size is a lower limit. Stiff vibrations are the harmonic ones above 1300 cm⁻¹, of the atoms around the reacting bonds alone. A slab's gap and edges are those of the whole thin slab at its k-points, surface states and underside included, so they aren't the material's own. Those points omit Γ, so they can overstate even the slab's gap, and serve only to compare states. Where a molecule has no bound empty level, its LUMO is a state of its box. The dipole is the whole cell's, and is positive where its positive end is on top.", "in_order": [{"state": "the surface before the step", "is": "a minimum", "bonded_neighbours_Å": {"Ga2": "P3 2.37, Ga11 2.51, Ga10 2.51", "P3": "Ga2 2.37, Ga15 2.39, Ga14 2.39"}, "bader_charges_e": {"Ga2": 0.42, "P3": -0.79}, "gap_eV": {"r²SCAN+rVV10": 1.48, "HSE06-D3(BJ)": 1.94}, "band_edges_from_the_vacuum_eV": {"r²SCAN+rVV10": {"highest_filled": -4.89, "lowest_empty": -3.41}, "HSE06-D3(BJ)": {"highest_filled": -5.05, "lowest_empty": -3.11}}, "dipole_e_Å": -0.3}, {"state": "the arriving gas", "is": "a molecule of PH₃", "lengths_Å": {"P125–H126": 1.42}, "stiff_vibrations_per_cm": [2395, 2403, 2405], "bonded_neighbours_Å": {"P125": "H126 1.42, H127 1.42, H128 1.42", "H126": "P125 1.42"}, "bader_charges_e": {"P125": 1.52, "H126": -0.51}, "homo_lumo_gap_eV": {"r²SCAN+rVV10": 6.77, "HSE06-D3(BJ)": 6.92}}, {"state": "the path's start", "is": "a minimum", "energy_eV": -0.72, "lengths_Å": {"P125–Ga2": 2.46, "H126–P3": 4.21, "P125–H126": 1.41}, "stiff_vibrations_per_cm": [2422, 2437, 2450], "bonded_neighbours_Å": {"Ga2": "P3 2.40, P125 2.46, Ga11 2.51, Ga10 2.51", "P3": "Ga15 2.38, Ga14 2.39, Ga2 2.40", "P125": "H128 1.41, H126 1.41, H127 1.41, Ga2 2.46", "H126": "P125 1.41"}, "bader_charges_e": {"Ga2": 0.45, "P3": -0.81, "P125": 1.6, "H126": -0.5, "sum over the atoms from the gas": 0.12}, "gap_eV": {"r²SCAN+rVV10": 1.49, "HSE06-D3(BJ)": 1.95}, "dipole_e_Å": 0.31}, {"state": "the saddle", "is": "a saddle", "energy_eV": 0.23, "lengths_Å": {"P125–Ga2": 2.4, "H126–P3": 1.79, "P125–H126": 1.67}, "angles_deg": {"H126–P125–Ga2": 80, "P125–H126–P3": 125}, "imaginary_wavenumber_per_cm": 952, "stiff_vibrations_per_cm": [2344, 2450], "bonded_neighbours_Å": {"Ga2": "P125 2.40, P3 2.48, Ga11 2.50, Ga10 2.50", "P3": "H126 1.79, Ga15 2.40, Ga14 2.40, Ga2 2.48", "P125": "H127 1.41, H128 1.42, H126 1.67, Ga2 2.40", "H126": "P125 1.67, P3 1.79"}, "bader_charges_e": {"Ga2": 0.46, "P3": -0.75, "P125": 0.86, "H126": 0.04, "sum over the atoms from the gas": -0.1}, "gap_eV": {"r²SCAN+rVV10": 1.47, "HSE06-D3(BJ)": 1.93}, "dipole_e_Å": -0.06}, {"state": "the path's end", "is": "a minimum", "energy_eV": -0.96, "lengths_Å": {"P125–Ga2": 2.34, "H126–P3": 1.42, "P125–H126": 3.7}, "stiff_vibrations_per_cm": [2368, 2375, 2396], "bonded_neighbours_Å": {"Ga2": "P125 2.34, P3 2.51, Ga11 2.52, Ga10 2.52", "P3": "H126 1.42, Ga15 2.43, Ga14 2.43, Ga2 2.51", "P125": "H128 1.42, H127 1.42, Ga2 2.34", "H126": "P3 1.42"}, "bader_charges_e": {"Ga2": 0.51, "P3": -0.07, "P125": 0.71, "H126": -0.49, "sum over the atoms from the gas": -0.81}, "gap_eV": {"r²SCAN+rVV10": 1.47, "HSE06-D3(BJ)": 1.93}, "dipole_e_Å": -0.47}]}, "structures": {"about": "Positions in Å of the reacting groups and the atoms that hold them, with the vacuum along +z. The slab is periodic in its plane, so two bonded atoms may be printed a cell apart. The minima and saddles are r²SCAN+rVV10's.", "the path's start": "Ga2 7.75 6.71 14.89; P3 7.75 9.10 15.13; Ga10 5.68 5.83 13.77; Ga11 9.83 5.85 13.77; Ga14 5.95 9.52 13.62; Ga15 9.55 9.51 13.61; P125 7.73 5.97 17.24; H126 6.64 6.31 18.08; H127 8.78 6.28 18.13; H128 7.70 4.57 17.40", "the saddle": "Ga2 7.75 6.57 15.02; P3 7.75 9.05 14.96; Ga10 5.69 5.82 13.81; Ga11 9.80 5.84 13.80; Ga14 5.85 9.54 13.59; Ga15 9.66 9.54 13.59; P125 7.74 7.13 17.36; H126 7.54 8.65 16.70; H127 9.09 7.22 17.77; H128 7.23 6.33 18.42", "the path's end": "Ga2 7.75 6.47 15.24; P3 7.75 8.96 14.86; Ga10 5.76 5.82 13.83; Ga11 9.74 5.84 13.82; Ga14 5.78 9.55 13.57; Ga15 9.72 9.53 13.56; P125 7.60 6.28 17.57; H126 7.76 9.66 16.09; H127 8.97 6.58 17.80; H128 7.84 4.88 17.54"}, "run_times": ["relaxations with the learned potential PET-MAD and D3(BJ) (124 atoms): 48 s on 8 vCPUs (Intel Xeon).", "search for the step's paths with the learned potential PET-MAD and D3(BJ) (128 atoms): 1,887 s on 16 vCPUs (AMD EPYC).", "r²SCAN+rVV10 relaxation in our DFT code, with the learned potential PET-MAD choosing the steps, 3 runs (124 to 128 atoms): 99 to 250 s each on 16 vCPUs (AMD EPYC, Intel Xeon, Intel Xeon 6975P-C).", "r²SCAN+rVV10 single point in our DFT code, with a search for lower electronic states, 6 runs (124 to 128 atoms): 139 to 243 s each on 16 vCPUs (AMD EPYC, Intel Xeon).", "r²SCAN+rVV10 relaxation of a molecule in our DFT code, with the learned potential PET-MAD choosing the steps, 2 runs (4 atoms): 12 to 22 s each on 8 vCPUs (AMD EPYC).", "r²SCAN+rVV10 single point of a molecule in our DFT code, with a search for lower electronic states (4 atoms): 16 s on 8 vCPUs (AMD EPYC).", "r²SCAN+rVV10 search for saddles and their ends in our DFT code, with the learned potential PET-MAD choosing the steps (128 atoms): 846 s on 16 vCPUs (AMD EPYC).", "rev-vdW-DF2 single point of a molecule in our DFT code, with a search for lower electronic states (4 atoms): 9 s on 8 vCPUs (AMD EPYC).", "RPBE single point of a molecule in our DFT code, with a search for lower electronic states (4 atoms): 6 s on 8 vCPUs (AMD EPYC).", "HSE06-D3(BJ) single point of a molecule in our DFT code, with a search for lower electronic states (4 atoms): 10 s on 8 vCPUs (AMD EPYC).", "ωB97M-V single point of a molecule in our DFT code, with a search for lower electronic states (4 atoms): 29 s on 8 vCPUs (AMD EPYC).", "rev-vdW-DF2 single point in our DFT code, with a search for lower electronic states (124 atoms): 208 s on 16 vCPUs (Intel Xeon).", "RPBE single point in our DFT code, with a search for lower electronic states (124 atoms): 66 s on 16 vCPUs (AMD EPYC).", "HSE06-D3(BJ) single point in our DFT code, with a search for lower electronic states (124 atoms): 825 s on 16 vCPUs (AMD EPYC).", "a run of our DFT code that needed more memory, 2 runs (124 to 128 atoms): 1,163 to 1,444 s each on 16 vCPUs (AMD EPYC).", "ωB97M-V single point in our DFT code, with a search for lower electronic states (124 atoms): 1,599 s on 32 vCPUs (AMD EPYC).", "rev-vdW-DF2 single points on 3 structures in our DFT code, with a search for lower electronic states (128 atoms): 447 s on 16 vCPUs (Intel Xeon).", "RPBE single points on 3 structures in our DFT code, with a search for lower electronic states (128 atoms): 527 s on 16 vCPUs (Intel Xeon).", "HSE06-D3(BJ) single points on 3 structures in our DFT code, with a search for lower electronic states (128 atoms): 3,746 s on 16 vCPUs (Intel Xeon).", "ωB97M-V single points on 3 structures in our DFT code, with a search for lower electronic states (128 atoms): 10,758 s on 32 vCPUs (AMD EPYC 9755).", "r²SCAN+rVV10 force constants by finite differences in our DFT code, 4 runs (124 to 128 atoms): 514 to 3,390 s each on 16 vCPUs (AMD EPYC, Intel Xeon).", "r²SCAN+rVV10 force constants by finite differences in our DFT code (4 atoms): 36 s on 8 vCPUs (AMD EPYC)."]}